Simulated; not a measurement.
{"formula": "Tb3Co2Ge3", "space_group": "Cmcm", "property": "Bader charges", "method": {"name": "r²SCAN, with Bader's analysis of the density", "program": "our DFT code", "known_error": "In our tests on ten compounds of lanthanides with 4f in the core, our DFT code's charge on the lanthanide was 0.03 to 0.08 e higher than VASP's, and no other element's differed by more."}, "notes": ["Sites are numbered by element in the order of the structure's list, and are given only where an element's atoms differ by 0.05 e or more.", "A Bader charge is not an oxidation state: in a salt it's usually smaller, and in an alloy it also counts how the atoms share the space.", "Our own script averages the atoms' charges, and gives any maximum of the density on a bond between two like atoms of a non-metal or metalloid to those atoms.", "Electrons between the atoms, as in an electride, count as an atom's unless the density has a maximum there.", "The remaining notes are on the crystal's structure and ground state.", "Tb is calculated as trivalent, with its 4f electrons held in the core, so their moment and levels are left out. Its PAW file is pslibrary's, regenerated with an added f projector that was set by agreement with VASP.", "r²SCAN puts the magnetic metals Cr, Fe and Co too low in energy beside many of their compounds, so one that has been made can seem unstable, most of all where that element is among its competing phases.", "r²SCAN can give a metal moments that are too large, or that the real one lacks, and can choose the wrong order."], "structure": {"cell": {"a": 4.197, "b": 10.476, "c": 13.961}, "sites": [["Tb", "4c", 0, 0.1363, 0.25], ["Tb", "8f", 0, 0.4153, 0.1096], ["Co", "8f", 0, 0.29, 0.5866], ["Ge", "4c", 0, 0.8327, 0.25], ["Ge", "8f", 0, 0.1218, 0.0411]], "relaxed_in": "r²SCAN", "starting_structure": "a calculated one from the Materials Project"}, "values": {"mean_charges_e": {"Tb": 1.48, "Co": -0.5, "Ge": -1.14}, "charges_of_unlike_sites_e": {"Ge1": -1.6, "Ge2": -0.91}, "mean_basin_volumes_Å3": {"Tb": 17.6, "Co": 16.3, "Ge": 22.7}}, "ground_state": {"method": "r²SCAN", "program": "our DFT code", "energy_above_hull_meV_per_atom": 13, "magnetic_order_without_4f_moments": "antiferromagnetic"}, "run_times": {"this_property": ["Our DFT code, r²SCAN single point with Bader charges (32 atoms, 144 k-points, spin-polarised): 2.1 min on 16 vCPUs (AMD EPYC)."]}}